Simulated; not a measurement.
{"formula": "PtB", "space_group": "I4/mmm", "property": "surface energy and work function", "of": {"face": "(0 0 1)", "termination": "B, with 2 Pt at 1.02 Å beneath it as cut"}, "method": {"name": "r²SCAN on a slab", "program": "dft", "known_error": "In our r²SCAN tests, work functions were 0.2 eV too low on average and up to 0.7 (37 faces of 16 crystals), and five elements' mean surface energies within 21% of measurement; compounds' are untested."}, "notes": ["The surface stress is rough: in our test on one face of a metal, it went from 0.8 to 1.9 N/m with the mesh and the thickness.", "The cut breaks 6.9 B–B (1.71 Å) bonds per nm², for the two new faces together.", "The slab is bare and stoichiometric. A learned potential (PET-OMat) chose its cut and starting positions, from which r²SCAN relaxed it. A reconstruction may have been missed, and no other thickness was tried.", "The values leave out spin–orbit coupling."], "values": {"surface_energy_J_per_m2": 1.69, "work_function_eV": 4.9, "tensile_surface_stress_averaged_over_directions_N_per_m": -1.0, "outer_atoms_move_out_from_slab_middle_A": {"B": -0.13}}, "structure": {"cell": {"a": 3.817, "c": 7.508}, "sites": [["Pt", "4d", 0, 0.5, 0.25], ["B", "4e", 0, 0, 0.1137]], "relaxed_in": "r²SCAN", "starting_structure": "a calculated one from the Alexandria database", "slab": {"atoms": 16, "thickness_A": 15.0, "surface_cell": {"a": 3.82, "b": 3.82, "gamma": 90.0}}}, "ground_state": {"method": "r²SCAN", "program": "dft", "energy_above_hull_meV_per_atom": 0, "magnetic_order": "none"}, "run_times": {"this_property": ["The learned potential PET-OMat, first guess at the structure, which DFT may not use (4 atoms): 12 s on 4 vCPUs (AMD EPYC).", "The learned potential PET-OMat, screening and relaxations of candidate slabs, 3 runs (at most 112 atoms): from 24 s (1 face) to 2.4 min (12 faces) on 16 vCPUs (AMD EPYC), summing to 3.7 min.", "r²SCAN relaxation in a fixed cell, 3 runs (cell with vacuum, 5 steps): from 8 s (16 atoms, 100 k-points) to 27 s (28 atoms, 56 k-points) on 16 vCPUs, summing to 53 s.", "r²SCAN single point, 4 runs: from 19 s (16 atoms, 225 k-points, cell with vacuum) to 36 s (4 atoms, 3,960 k-points) on 4 vCPUs (AMD EPYC), summing to 1.8 min.", "r²SCAN single point, 2 runs (cell with vacuum): 16 s (20 atoms, 225 k-points) and 31 s (28 atoms, 132 k-points) on 16 vCPUs (AMD EPYC).", "Together these used 94 vCPU-minutes.", "These runs were for 3 cuts of its faces together."]}}